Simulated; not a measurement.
{"property": "migration barrier of a dopant or an impurity", "host": "LiTaO3", "host_structure": "rhombohedral", "guest": "P", "defect": "interstitial P", "charge": 3, "unpaired_electrons": 0, "choice_of_charge": "A rough first look in r²SCAN tried the charges +5, +3, +1 and −1. This one was taken as the lowest of those over part of the gap. It needn't be the stable one at a given Fermi level.", "definition": "The highest point of the lowest path that was found on which the guest can travel without end in at least one direction, counted from the defect's lowest form (a form is a relaxed local minimum), at a fixed charge and spin. As for diffusion in equilibrium, the path needn't pass through that form, though a guest that starts there has to get out of it first. The guest may take a host atom's site while that atom stays beside it (within 3.3 Å for the lowest form, unless the path has a lower one, and about 4.7 Å on the way, or 0.3 Å more in the larger cell). It leaves out the energy to form the defect, and any trapping at others.", "method": "Plane-wave PAW DFT in our DFT code, on the host's r²SCAN lattice, with the supercell fixed and all atoms free. Forms were relaxed from many starts and joined by climbing-image elastic bands, in r²SCAN at 420 eV, in 80 sites with one mean-value k-point. The search then went on from its low forms and hops in 250 sites with the Γ point. In all it took 202 relaxations and 193 bands in r²SCAN. r²SCAN's barrier is from single points on the deciding structures, at 520 eV with one mean-value k-point. HSE06's adds to each of those the change from r²SCAN to HSE06 in the 80-site cell, where both relaxed the forms and the bands. HSE06 had no search of its own. The barrier has no spin polarisation. Single points at 420 eV, with the searches' k-points, then tested the lowest form and the highest saddle against r²SCAN's triplet and, if that lay under 2.5 eV above, against a start with opposite spins. Warnings about magnetism can come from those. A charged cell has a uniform background, and no correction, which would nearly cancel in a barrier. There is no zero-point, thermal, spin–orbit or added dispersion term.", "known_errors": "Against measured barriers of interstitials, r²SCAN missed 13 in covalent semiconductors, mostly silicon, by 0.11 eV on average (at worst 0.75 too low); 5 of H, Li and He in TiO₂, SnO₂ and In₂O₃ by 0.42 eV on average (at worst 1.15 too low); and 10 loosely measured ones, most in nitrides, by 0.43 eV on average (at worst 1.15 too low). HSE06 did about as well. None was of a halogen or in HfO₂, ZrO₂ or Al₂O₃, and a measured barrier can include trapping or be along a harder direction. The search can miss a lower form or path. A second one, with other random starts and twice the effort, moved 3 of 97 barriers by over 0.1 eV. VASP, on the same structures, came within 0.02 eV of 18 r²SCAN barriers of closed-shell defects in hosts with a gap, on average, and 0.11 at worst.", "migration_barrier_eV": {"r2SCAN": 3.62, "HSE06": 3.6}, "r2SCAN_barrier_is_for_travel": "within the (0 0 1) plane", "directions": {"about": "These are r²SCAN's as relaxed, and those by extent count from form A. Directions and planes are in the conventional cell, and stand for their equivalents, which together may span more dimensions than one path does. All but the lowest had a lighter search, and so are upper bounds.", "r2SCAN_barriers_by_extent_of_travel_eV": {"within the (0 0 1) plane": 3.61, "in all three dimensions": 3.93}}, "path": {"about": "Structures and energies here are r²SCAN's as relaxed, before the final single points, and energies count from form A. A letter stands for all of a form's copies by symmetry, and a hop may be taken either way. Up to five of the lowest forms are listed, with those on the path. Other atoms than those named may lie well off their sites.", "forms": {"A": {"r2SCAN_energy_eV": 0.0, "is": "P 0.9 Å from a site of Ta, with a displaced Ta atom 2.5 Å from it. Nearest to the guest are 3 O at 1.57 Å."}, "B": {"r2SCAN_energy_eV": 1.34, "is": "P 0.9 Å from a site of Ta, with a displaced Ta atom 2.5 Å from it. Nearest to the guest are 3 O at 1.56 to 1.58 Å."}, "C": {"r2SCAN_energy_eV": 1.45, "is": "P 0.9 Å from a site of Ta, with a displaced Ta atom 2.5 Å from it. Nearest to the guest are 3 O at 1.55 to 1.59 Å."}, "D": {"r2SCAN_energy_eV": 1.45, "is": "P 0.7 Å from a site of Li, with a displaced Li atom 2.2 Å from it. Nearest to the guest are 3 O at 1.63 to 1.65 Å."}, "E": {"r2SCAN_energy_eV": 1.5, "is": "P 0.8 Å from a site of Ta, with a displaced Ta atom 2.5 Å from it. Nearest to the guest are 3 O at 1.55 to 1.59 Å."}, "F": {"r2SCAN_energy_eV": 1.51, "is": "P 0.7 Å from a site of Li, with a displaced Li atom 2.2 Å from it. Nearest to the guest are 3 O at 1.66 Å."}, "G": {"r2SCAN_energy_eV": 2.38, "is": "P between the sites, with a displaced Li atom 2.2 Å from it. Nearest to the guest are 3 O at 1.59 to 1.70 Å."}, "H": {"r2SCAN_energy_eV": 2.89, "is": "P between the sites, with a displaced Ta atom 2.6 Å from it. Nearest to the guest are 3 O at 1.56 to 1.66 Å."}, "I": {"r2SCAN_energy_eV": 2.94, "is": "P between the sites. Nearest to the guest are 3 O at 1.52 to 1.60 Å."}, "J": {"r2SCAN_energy_eV": 3.11, "is": "P between the sites. Nearest to the guest are 3 O at 1.55 to 1.59 Å."}}, "hops": [{"hop": 1, "between": ["A", "H"], "largest_moves": "P by 1.0 Å and O by 1.0 Å", "r2SCAN_energies_along_it_eV": [0.0, 0.24, 1.6, 3.13, 2.89]}, {"hop": 2, "between": ["H", "J"], "largest_moves": "Ta by 1.1 Å and P by 0.4 Å", "r2SCAN_energies_along_it_eV": [2.89, 3.14, 3.61, 3.29, 3.11], "is_the_highest": true}, {"hop": 3, "between": ["B", "J"], "largest_moves": "Li by 1.3 Å, Ta by 1.2 Å and P by 0.9 Å", "r2SCAN_energies_along_it_eV": [1.34, 1.46, 2.1, 3.24, 3.43, 3.46, 3.55, 3.11]}, {"hop": 4, "between": ["I", "B"], "largest_moves": "Li by 1.3 Å, Ta by 1.1 Å and P by 1.1 Å", "r2SCAN_energies_along_it_eV": [2.94, 3.41, 3.2, 2.52, 1.47, 1.47, 1.34]}, {"hop": 5, "between": ["G", "I"], "largest_moves": "Li by 1.2 Å and P by 1.0 Å", "r2SCAN_energies_along_it_eV": [2.38, 2.49, 2.56, 2.93, 3.21, 3.04, 2.94]}, {"hop": 6, "between": ["G", "D"], "largest_moves": "P by 0.8 Å", "r2SCAN_energies_along_it_eV": [2.38, 2.62, 2.0, 1.53, 1.45]}, {"hop": 7, "between": ["F", "D"], "largest_moves": "P by 0.7 Å and Li by 0.6 Å", "r2SCAN_energies_along_it_eV": [1.51, 1.59, 1.85, 1.55, 1.45]}], "a_sequence_of_hops_that_repeats": [1, 2, 3, 4, 5, 6, 7, 7, 6, 5, 4, 3, 2, 1], "at_the_highest_saddle": "Nearest to the guest are 3 O at 1.55 to 1.62 Å."}, "r2SCAN_as_relaxed_by_sites_in_the_supercell_eV": {"80": 3.54, "250": 3.61, "80, for the larger cell's form and saddle": 3.52}, "structures": {"about": "The cells are the host's r²SCAN ones. The atoms are those within 4.5 Å of the guest, in Å from it, as r²SCAN relaxed them. The saddle needn't lie beside the lowest form.", "space_group": "R3c (161)", "conventional_cell_ang": [[5.137, 0.0, 0.0], [-2.568, 4.449, 0.0], [0.0, 0.0, 13.802]], "supercell_ang": [[0.0, 0.0, -13.802], [0.0, 14.829, 4.601], [12.842, 7.414, -4.601]], "lowest_form": ["P 0.00 0.00 0.00", "O -0.64 1.31 0.58", "O 1.46 -0.10 0.58", "O -0.82 -1.21 0.58", "Ta 0.00 0.00 -2.49", "O 0.80 -1.64 -1.96", "O 1.02 1.52 -1.96", "O -1.82 0.13 -1.96", "Li 0.00 0.00 2.91", "Li 2.55 1.47 -0.24", "Li -2.54 1.48 -0.24", "Li -0.01 -2.94 -0.24", "Ta -2.66 -1.47 1.49", "Ta 0.06 3.04 1.49", "Ta 2.60 -1.57 1.49", "O -1.95 -0.05 2.81", "O 1.02 -1.67 2.81", "O 0.93 1.72 2.81", "O -3.54 -0.15 0.44", "O 1.64 3.14 0.44", "O 1.90 -2.99 0.44", "Li -0.06 3.08 -2.45", "Li 2.70 -1.48 -2.45", "Li -2.63 -1.59 -2.45", "O -1.96 2.88 -1.85", "O 3.48 0.26 -1.85", "O -1.52 -3.14 -1.85", "O -1.58 2.79 2.73", "O 3.21 -0.03 2.73", "O -1.63 -2.76 2.73", "O 1.71 -0.02 -3.98", "O -0.87 -1.47 -3.99", "O -0.84 1.49 -3.99", "O -1.00 4.21 0.44", "O -3.14 -2.97 0.44", "O 4.14 -1.24 0.44", "Ta 2.65 1.58 -3.22", "Ta -2.69 1.51 -3.22", "Ta 0.04 -3.09 -3.22"], "highest_saddle": ["P 0.00 0.00 0.00", "O -1.10 -0.91 0.60", "O 1.25 0.33 0.86", "O -0.69 1.47 0.09", "Ta 0.61 -1.11 -2.11", "O -0.38 0.42 -2.46", "Li -2.44 0.68 -0.50", "O 1.46 -2.23 0.07", "Ta 0.63 2.20 1.60", "Li 0.51 -0.88 2.61", "O -0.43 0.86 2.78", "Li 3.01 0.51 -0.34", "O 2.43 -0.74 -2.01", "O -0.43 -2.64 -1.97", "Li 0.55 2.14 -2.67", "Ta -2.14 -2.49 1.37", "O -2.98 -0.64 -1.97", "O 1.47 3.31 0.34", "O 2.41 1.95 -1.97", "O -0.52 -2.57 2.64", "O 2.47 -1.01 2.67", "Li 0.44 -3.82 -0.36", "O -2.67 1.99 -2.02", "Ta 2.94 -2.38 1.15", "O -2.75 -0.99 2.67", "O 2.14 1.96 2.70", "O -4.08 0.47 0.33", "Ta -2.17 0.58 -3.45", "O -1.45 -3.92 0.31", "O 4.07 -1.07 0.29", "O -0.43 3.71 -1.97", "Ta -2.14 0.56 3.60", "Li -2.25 -2.41 -2.64", "O -3.68 -2.18 0.30", "Ta -2.13 3.62 -1.13", "O -0.27 3.53 2.60", "O -3.09 1.88 2.62"]}, "warnings_in_any_run_including_those_set_aside": {"cutoff_below_recommended": "The cutoff of 420 eV is below the recommended 500 eV.", "changed_spin": "The magnetic moment of an atom or the cell changed by 0.1 Bohr magnetons between two SCF runs.", "changed_orbitals": "An atom's p, d or f electrons moved to other orbitals or atoms between two SCF runs.", "neb_electronic_states": "The barrier may be based on energies from two different electronic states.", "neb_end_point": "The last end point is at least 2.864 eV higher than another geometry on the same side of the energy maximum, so the barrier from this end point is underestimated.", "barrier_in_doubt": "The path is highest at an end point, so it has no barrier, to the accuracy of force_tolerance."}, "run_times": ["a first look at one charge, with several r²SCAN relaxations side by side, in our DFT code (81 atoms): 184 s on 16 vCPUs (AMD EPYC).", "a stretch of the search, which is many r²SCAN relaxations and elastic bands, in our DFT code, 5 runs (81 to 251 atoms): 1,475 to 6,569 s each on 16 vCPUs (AMD EPYC).", "r²SCAN single point, in our DFT code, 2 runs (81 atoms): 16 s each on 16 vCPUs (AMD EPYC).", "r²SCAN single point, at the higher cutoff and on the finer mesh, in our DFT code, 4 runs (251 atoms): 49 to 71 s each on 16 vCPUs (AMD EPYC).", "relaxations in r²SCAN and then in HSE06, in our DFT code (81 atoms): 68 s on 16 vCPUs (AMD EPYC).", "elastic bands in r²SCAN and then in HSE06, with their ends' relaxations, in our DFT code, 3 runs (81 atoms): 256 to 438 s each on 16 vCPUs (AMD EPYC).", "HSE06 single point, in our DFT code (81 atoms): 36 s on 16 vCPUs (AMD EPYC).", "r²SCAN single points that test a closed shell against spin-polarised states, in our DFT code, 3 runs (81 to 251 atoms): 37 to 319 s each on 16 vCPUs (AMD EPYC)."]}